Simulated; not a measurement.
{"formula": "AgMgInF6", "space_group": "P4_2nm", "property": "quasiparticle band gap", "method": {"name": "G₀W₀ from r²SCAN with the DFT code's correction for the incomplete basis, without phonons or spin–orbit coupling, but for the values that name the coupling", "program": "The DFT code, with the basis correction from", "known_error": "In our tests on 29 compounds of Ag, G₀W₀ from r²SCAN with the basis correction and the self-energy's diagonal alone missed 16 measured band gaps by 0.2 eV on average (by 7% in the median) and by 0.4 at worst, and was too wide in 4 and too narrow in 12. It lay from 0.27 eV below to 0.70 eV above the 13 measured optical gaps, which excitons can lower, and differed from them by 9% in the median. Spin–orbit coupling was included in those tests."}, "notes": ["For the gap with spin–orbit coupling, each band edge is moved as the coupling moves it in r²SCAN.", "Excitons absorb light below this gap: in our calculations on halides by 0.1 eV in a network with a narrow gap, as in PbI₂, and by 0.5 to 2.3 eV where the gap is wide or the complexes are separate, as in NaCl, LiF and Cs₂TiBr₆."], "structure": {"cell": {"a": 5.036, "c": 9.84}, "sites": [["Ag", "2a", 0, 0, 0], ["Mg", "2a", 0, 0, 0.3309], ["In", "2a", 0, 0, 0.6697], ["F", "4c", 0.1721, 0.1721, 0.4954], ["F", "4c", 0.2102, 0.2102, 0.1954], ["F", "4c", 0.2222, 0.2222, 0.8083]], "relaxed_in": "r²SCAN", "starting_structure": "a calculated one from the Alexandria database"}, "values": {"band_gap_eV": 5.8, "gap_type": "indirect", "valence_top_at": "R", "conduction_bottom_at": "Γ", "least_direct_gap_eV": 6.07, "least_direct_gap_at": "Γ", "numerical_error_eV": 0.37, "quasiparticle_weight_at_valence_top": 0.8, "quasiparticle_weight_at_conduction_bottom": 0.87, "gap_between_the_same_states_in_r²SCAN_eV": 2.11, "gap_between_the_same_states_with_bare_exchange_eV": 12.9, "band_gap_with_spin_orbit_eV": 5.75, "least_direct_gap_with_spin_orbit_eV": 6.0}, "ground_state": {"method": "r²SCAN", "program": "dft", "energy_above_hull_meV_per_atom": 39, "band_gap_eV": 2.11, "magnetic_order": "none"}, "notes_on_the_results": {"notes": ["On 32 k-points, with the screening and the empty bands cut off at 100 eV, G₀W₀'s gap is an unconverged 4.89 eV between the final edge states. Extrapolating the mesh, from 8 and 32 points, changes that by −0.01 eV. The DFT code's own correction for the incomplete basis, taken from two further runs on that finer mesh, one without it and one with it and with the program's own choice of bands and screening cutoff, changes it by +0.93 eV. The numerical error is about ±0.37 eV, mostly from the basis. The basis's share of that error isn't measured for this crystal, but is taken as 40% of the correction, and at least 0.25 eV.", "G₀W₀ more than doubles r²SCAN's gap, so it depends more than usual on that start. In our tests on 14 such crystals (with an extrapolated basis), a start from HSE06 gave 0.1 to 1.3 eV more, with a median of 0.45.", "The compact d levels of Ag converge very slowly with the basis in GW, so where they form a band edge, the gap rests on the DFT code's correction for that basis, and may be off by a few tenths of an eV.", "As is usual, this G₀W₀ takes only the self-energy's diagonal, and linearises the quasiparticle equation. The weights Z are from the runs without the basis correction.", "The DFT code gives the quasiparticle levels and their correction for the basis, and our own scripts extrapolate them in k-points and interpolate them onto a denser mesh of k-points."]}, "run_times": {"this_property": ["G₀W₀@r²SCAN quasiparticle energies with their ground state (18 atoms, 8 k-points, 651 bands, 100 eV screening cutoff): 42 s on 4 vCPUs (Intel Xeon).", "G₀W₀@r²SCAN quasiparticle energies with their ground state (18 atoms, 32 k-points, 651 bands, 100 eV screening cutoff): 62 s on 16 vCPUs (Intel Xeon).", "r²SCAN single point with band energies (18 atoms, 75 k-points, bands at 3 k-points): 14 s on 4 vCPUs (Intel Xeon).", "G₀W₀@r²SCAN quasiparticle energies without the basis correction, with their ground state (18 atoms, 32 k-points, 651 bands, 100 eV screening cutoff): 4.9 min on 4 vCPUs (Intel Xeon).", "G₀W₀@r²SCAN quasiparticle energies with the basis correction, with their ground state (18 atoms, 32 k-points, 426 bands, 100 eV screening cutoff): 7.1 min on 4 vCPUs (Intel Xeon).", "r²SCAN+SOC single point with band energies (18 atoms, 75 k-points, with a search for the band edges over many further k-points): 14 s on 16 vCPUs (Intel Xeon).", "Together these used 72 vCPU-minutes."]}}